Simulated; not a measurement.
{"material": "RuAl on AlGaSb₂(001)", "family": "semiconductors under one contact", "design": {"semiconductor": "AlGaSb2", "face": "(001)", "contact": "RuAl"}, "name": "RuAl on AlGaSb₂(001)", "semiconductor": "AlGaSb2", "semiconductor_face": "(001)", "contact": "RuAl", "contact_structure": "CsCl type", "contact_space_group": "Pm-3m", "spin": "none, so any magnetic order is left out", "terminating_element": null, "segregated_element": null, "method": "Periodic cells of alternating semiconductor and contact, each with two interfaces and its own orientation of the contact, which takes the strain. The learned potential PET-MAD chose each cell's endings and arrangement. Our DFT code then relaxed all but the semiconductor's middle in r²SCAN (PAW, 480 eV). A barrier joins r²SCAN's Fermi level to the bulk's HSE06 band edges through the electrostatic potential in that middle, with spin–orbit coupling in the valence edge. It and the interface energy are means of the cell's two interfaces. The interface energy is against the bulk semiconductor and the strained contact, whose strain energy is the learned potential's, at the chemical potentials given, which are in the middle of any range that is left free, and against the pure element for any added atoms. That with no reservoir has each cell at the potentials that favour it least, of those that the two crystals allow with the difference between the two mixed elements held as given. A relaxation has settled once its forces are under 0.12 eV/Å and the next step promises under 0.03 eV, or once they are under 0.35 eV/Å and two steps have gained under 0.03 eV.", "check_against_measurements": {"summary": "The calculated electron barriers were compared with 84 published values, for cleanly laid metals and a few silicides on 16 semiconductors, and their difference between two semiconductors under one contact was 0.42 eV off (root mean square), or 0.38 eV without two partly finished cases. Diamond, SiC, GaN and ZnO were then set aside, as their barriers had been 0.6 to 1.2 eV off in separate checks of changing the contact, and on the other eleven it was 0.30 eV off, against 0.58 eV for predicting none, with barriers that were 0.16 eV too low on average, and nearly 0.4 eV on ZnS, ZnTe and CdTe. The difference between two contacts on one III–V crystal was worse than predicting none, and so was that between two nitrides or other such compounds on Si or Ge. On Ge, counting a later comparison, six of the seven contacts that were calculated under 0.35 eV measure 0.49 to 0.60. The ordered alloys, InAs, GaSb, AlSb, AlP, BP, BAs, BeTe, CdSe, the polar faces of CdS, compound contacts on any of these but Si and Ge, hole barriers, interface energies and the effect of changing the face are unchecked.", "properties": {"electron barrier": {"bar": "missed, with an error in a change of 0.42 eV, against a bar of 0.40 and 1.50 for predicting no change, once two partly finished cases are counted", "least_change_taken_as_resolved": "0.45 eV"}}, "failed": {"a barrier's change between two contacts on one III–V crystal": "an error in a change of 0.22 eV, against a bar of 0.40 and 0.17 for predicting no change", "a barrier's change between two nitrides or other such compounds on Si or Ge": "an error in a change of 0.36 eV, against a bar of 0.40 and 0.26 for predicting no change"}}, "notes": ["every interface is clean and at 0 K; the search lets the outer 3 to 4 Å of each crystal mix, which for a reactive metal can take up most or all of the contact, as that may be only 11 Å thick", "the search is short and can miss the lowest arrangement, and the barriers have no image lowering or band bending", "the k-mesh is shifted to leave out the zone's centre, so states at a band's very edge aren't sampled; a negative barrier means that the Fermi level lies in the band, and its size is rough", "VASP supplied the band edges' small steps from the k-mesh to the true extrema, and the spin–orbit shift", "the two mixed elements' chemical potentials differ as the energies of formation of AlSb and GaSb do, or as nearly as the contact allows", "AlGaSb₂ is an ordered crystal, which stands for the alloy with equal parts", "a parent compound's calculated gap is 0.2 to 0.4 eV too narrow, so this crystal's is probably narrower than the real alloy's"], "caution": "Some of these results are doubtful; see the notes after them.", "electron_barrier_eV": 0.59, "hole_barrier_eV": 0.26, "hse06_band_gap_eV": 0.85, "interface_energy_J_per_m2": 0.76, "interface_energy_with_no_reservoir_J_per_m2": 0.9, "values_are": "means over the cells", "cells_without_a_result": 0, "barrier_standard_error_eV": 0.07, "barrier_standard_error_is": "from the 0.14 eV by which such a contact's cells usually scatter", "chemical_potentials_against_the_elements_eV": {"Al": -0.3, "Ga": -0.23, "Sb": -0.23, "Ru": -1.13}, "cells": [{"contact_face": "(100)", "contact_strains_percent": [3.3, 3.3], "area_angstrom2": 38.0, "formula": "Al28Ga8Ru16Sb16", "electron_barrier_eV": 0.62, "hole_barrier_eV": 0.23, "interface_energy_J_per_m2": 0.57, "k_mesh": [4, 4, 1], "largest_force_eV_per_angstrom": 0.059, "relaxation_settled": true, "thickest_mixed_layer_angstrom": 0.0, "contact_atoms": 36, "contact_atoms_over_3.6_angstrom_from_the_semiconductors": 26, "structure_from_the_learned_potential": {"lattice_angstrom": [[4.358, 4.358, 0.0], [-4.358, 4.358, 0.0], [-0.007, 4.354, 38.542]], "species": ["Al", "Al", "Al", "Al", "Ru", "Ru", "Ru", "Ru", "Al", "Al", "Al", "Al", "Ga", "Sb", "Sb", "Al", "Al", "Sb", "Sb", "Ga", "Ga", "Sb", "Sb", "Al", "Al", "Sb", "Sb", "Ga", "Ga", "Sb", "Sb", "Al", "Al", "Sb", "Sb", "Ga", "Ga", "Sb", "Sb", "Al", "Al", "Sb", "Sb", "Ga", "Al", "Al", "Al", "Al", "Ru", "Ru", "Ru", "Ru", "Al", "Al", "Al", "Al", "Ru", "Ru", "Ru", "Ru", "Al", "Al", "Al", "Al", "Ru", "Ru", "Ru", "Ru"], "cartesian_positions_angstrom": [[0.002, 6.585, -17.941], [0.001, 2.137, -17.94], [-2.225, 4.361, -17.924], [2.227, 4.362, -17.924], [0.0, 4.36, -16.528], [-2.18, 2.183, -16.418], [2.181, 2.183, -16.421], [-0.0, 0.003, -16.174], [-0.001, 6.442, -15.2], [0.001, 2.282, -15.2], [-2.033, 4.364, -15.095], [2.035, 4.363, -15.095], [0.003, 0.013, -13.524], [-1.993, 4.36, -12.305], [2.003, 4.36, -12.304], [2.179, 6.54, -10.778], [-2.18, 6.539, -10.778], [-0.0, 2.159, -9.226], [-0.0, 6.559, -9.226], [-0.0, 0.0, -7.679], [-0.001, 4.359, -7.706], [2.179, 4.358, -6.152], [-2.179, 4.358, -6.152], [2.179, 2.179, -4.608], [2.179, 6.537, -4.608], [0.0, 6.537, -3.064], [0.0, 2.179, -3.064], [0.0, 0.0, -1.532], [0.0, 4.358, -1.532], [2.179, 4.358, 0.0], [-2.179, 4.358, 0.0], [2.179, 2.179, 1.544], [2.179, 6.537, 1.544], [0.0, 6.537, 3.088], [0.0, 2.179, 3.088], [0.0, 0.0, 4.62], [0.0, 4.358, 4.62], [2.179, 4.358, 6.152], [-2.179, 4.358, 6.152], [2.178, 2.179, 7.708], [2.179, 6.537, 7.708], [-0.001, 1.992, 9.233], [-0.0, 6.706, 9.234], [0.004, 4.349, 10.454], [-0.002, 2.029, 12.022], [-0.003, 6.68, 12.022], [2.277, 4.355, 12.133], [-2.282, 4.355, 12.134], [-0.003, 4.354, 13.098], [2.177, 6.532, 13.35], [-2.182, 6.533, 13.351], [-0.002, 8.712, 13.459], [-0.003, 6.486, 14.854], [-0.003, 2.223, 14.854], [-2.137, 4.355, 14.872], [2.132, 4.355, 14.873], [-0.003, 4.355, 16.266], [2.176, 2.176, 16.279], [2.175, 6.534, 16.279], [4.355, 4.355, 16.287], [-0.004, 6.538, 17.734], [2.178, 4.356, 17.739], [-2.187, 4.356, 17.739], [-0.004, 2.174, 17.734], [-0.004, 4.356, 19.206], [2.175, 2.177, 19.196], [2.174, 6.535, 19.195], [4.354, 4.356, 19.187]]}, "structure_relaxed_in_r2scan": {"lattice_angstrom": [[4.358, 4.358, 0.0], [-4.358, 4.358, 0.0], [0.001, 4.357, 38.544]], "species": ["Al", "Al", "Al", "Al", "Ru", "Ru", "Ru", "Ru", "Al", "Al", "Al", "Al", "Ga", "Sb", "Sb", "Al", "Al", "Sb", "Sb", "Ga", "Ga", "Sb", "Sb", "Al", "Al", "Sb", "Sb", "Ga", "Ga", "Sb", "Sb", "Al", "Al", "Sb", "Sb", "Ga", "Ga", "Sb", "Sb", "Al", "Al", "Sb", "Sb", "Ga", "Al", "Al", "Al", "Al", "Ru", "Ru", "Ru", "Ru", "Al", "Al", "Al", "Al", "Ru", "Ru", "Ru", "Ru", "Al", "Al", "Al", "Al", "Ru", "Ru", "Ru", "Ru"], "cartesian_positions_angstrom": [[-0.001, 6.568, -17.926], [-0.001, 2.15, -17.926], [-2.224, 4.359, -17.886], [2.223, 4.359, -17.886], [-0.001, 4.359, -16.551], [-2.18, 2.18, -16.371], [2.178, 2.18, -16.372], [-0.001, 0.001, -16.049], [-0.001, 6.406, -15.225], [-0.001, 2.312, -15.225], [-2.012, 4.359, -15.066], [2.011, 4.359, -15.065], [-0.0, 0.001, -13.522], [-2.029, 4.36, -12.265], [2.028, 4.36, -12.265], [2.179, 6.539, -10.735], [-2.18, 6.539, -10.735], [-0.0, 2.162, -9.194], [-0.0, 6.556, -9.194], [-0.0, 0.0, -7.662], [-0.0, 4.359, -7.687], [2.179, 4.358, -6.152], [-2.179, 4.358, -6.152], [2.179, 2.179, -4.608], [2.179, 6.537, -4.608], [0.0, 6.537, -3.064], [0.0, 2.179, -3.064], [0.0, 0.0, -1.532], [0.0, 4.358, -1.532], [2.179, 4.358, 0.0], [-2.179, 4.358, 0.0], [2.179, 2.179, 1.544], [2.179, 6.537, 1.544], [0.0, 6.537, 3.088], [0.0, 2.179, 3.088], [0.0, 0.0, 4.62], [0.0, 4.358, 4.62], [2.179, 4.358, 6.152], [-2.179, 4.358, 6.152], [2.179, 2.179, 7.69], [2.179, 6.538, 7.69], [0.0, 2.031, 9.219], [-0.0, 6.685, 9.219], [-0.0, 4.358, 10.477], [0.0, 2.012, 12.019], [0.0, 6.704, 12.019], [2.311, 4.358, 12.178], [-2.311, 4.358, 12.178], [0.0, 4.358, 13.004], [2.179, 6.537, 13.324], [-2.179, 6.537, 13.325], [0.0, 8.716, 13.503], [0.0, 6.493, 14.839], [-0.0, 2.223, 14.839], [-2.149, 4.357, 14.879], [2.15, 4.358, 14.879], [0.0, 4.358, 16.221], [2.179, 2.178, 16.265], [2.18, 6.537, 16.266], [4.358, 4.358, 16.545], [0.0, 6.383, 17.743], [2.026, 4.358, 17.754], [-2.025, 4.358, 17.754], [0.0, 2.333, 17.743], [0.0, 4.358, 19.276], [2.18, 2.179, 19.231], [2.179, 6.537, 19.232], [4.359, 4.358, 18.953]]}}, {"contact_face": "(110)", "contact_strains_percent": [3.3, -2.6], "area_angstrom2": 76.0, "formula": "Al61Ga17Ru41Sb34", "electron_barrier_eV": 0.66, "hole_barrier_eV": 0.19, "interface_energy_J_per_m2": 0.73, "rough_electron_barriers_at_the_semiconductors_upper_and_lower_faces_from_the_field_in_its_middle_eV": [0.72, 0.61], "k_mesh": [4, 4, 1], "largest_force_eV_per_angstrom": 0.086, "relaxation_settled": true, "thickest_mixed_layer_angstrom": 0.4, "contact_atoms": 83, "contact_atoms_over_3.6_angstrom_from_the_semiconductors": 56, "structure_from_the_learned_potential": {"lattice_angstrom": [[8.716, 0.0, 0.0], [0.0, 8.716, 0.0], [4.285, -0.765, 40.674]], "species": ["Ru", "Ru", "Al", "Al", "Ru", "Ru", "Ru", "Al", "Al", "Al", "Al", "Ru", "Al", "Al", "Al", "Al", "Al", "Al", "Ru", "Ru", "Ru", "Ru", "Ru", "Ru", "Al", "Sb", "Sb", "Al", "Al", "Al", "Al", "Sb", "Sb", "Sb", "Sb", "Ga", "Ga", "Ga", "Ga", "Sb", "Sb", "Sb", "Sb", "Al", "Al", "Al", "Al", "Sb", "Sb", "Sb", "Sb", "Ga", "Ga", "Ga", "Ga", "Sb", "Sb", "Sb", "Sb", "Al", "Al", "Al", "Al", "Sb", "Sb", "Sb", "Sb", "Ga", "Ga", "Ga", "Ga", "Sb", "Sb", "Sb", "Sb", "Al", "Al", "Al", "Al", "Sb", "Sb", "Sb", "Sb", "Ga", "Ga", "Ga", "Ga", "Sb", "Sb", "Sb", "Sb", "Al", "Ga", "Ru", "Ru", "Ru", "Ru", "Al", "Ru", "Al", "Al", "Al", "Al", "Al", "Al", "Ru", "Ru", "Al", "Ru", "Ru", "Al", "Ru", "Al", "Al", "Ru", "Al", "Al", "Ru", "Al", "Ru", "Al", "Ru", "Al", "Ru", "Al", "Ru", "Al", "Ru", "Al", "Ru", "Al", "Ru", "Al", "Ru", "Al", "Ru", "Al", "Ru", "Al", "Ru", "Al", "Ru", "Al", "Ru", "Al", "Ru", "Al", "Ru", "Al", "Ru", "Al", "Ru", "Al"], "cartesian_positions_angstrom": [[8.713, 2.91, -15.444], [8.713, 5.809, -15.445], [6.514, 4.36, -15.38], [2.197, 4.362, -15.372], [4.356, 5.831, -15.37], [4.356, 2.889, -15.37], [8.712, 8.717, -15.368], [2.174, 7.287, -15.323], [2.174, 1.431, -15.324], [6.536, 7.288, -15.329], [6.536, 1.431, -15.33], [4.356, 8.717, -15.314], [8.711, 7.163, -13.401], [8.711, 1.555, -13.402], [8.712, 4.36, -13.442], [4.355, 4.36, -13.302], [4.356, 1.437, -13.251], [4.354, 7.283, -13.249], [2.205, 2.914, -13.216], [2.204, 5.805, -13.214], [6.504, 2.914, -13.219], [6.504, 5.805, -13.217], [6.656, 8.717, -12.912], [2.046, 8.717, -12.912], [8.71, 0.001, -11.277], [1.59, 4.359, -11.119], [7.119, 4.36, -11.122], [6.365, 1.61, -11.047], [6.365, 7.11, -11.045], [2.341, 1.606, -11.047], [2.338, 7.114, -11.043], [8.714, 1.985, -9.276], [-0.002, 6.736, -9.272], [4.354, 2.075, -9.261], [4.354, 6.64, -9.26], [-0.001, 0.003, -7.589], [0.001, 4.359, -7.775], [4.358, -0.001, -7.666], [4.357, 4.358, -7.784], [6.537, 8.716, -6.152], [6.537, 4.358, -6.152], [2.179, 0.0, -6.152], [2.179, 4.358, -6.152], [6.537, 6.537, -4.608], [6.537, 2.179, -4.608], [2.179, 6.537, -4.608], [2.179, 2.179, -4.608], [8.716, 6.537, -3.064], [0.0, 2.179, -3.064], [4.358, 6.537, -3.064], [4.358, 2.179, -3.064], [0.0, 0.0, -1.532], [0.0, 4.358, -1.532], [4.358, 0.0, -1.532], [4.358, 4.358, -1.532], [6.537, 8.716, 0.0], [6.537, 4.358, 0.0], [2.179, 0.0, 0.0], [2.179, 4.358, 0.0], [6.537, 6.537, 1.544], [6.537, 2.179, 1.544], [2.179, 6.537, 1.544], [2.179, 2.179, 1.544], [8.716, 6.537, 3.088], [0.0, 2.179, 3.088], [4.358, 6.537, 3.088], [4.358, 2.179, 3.088], [0.0, 0.0, 4.62], [0.0, 4.358, 4.62], [4.358, 0.0, 4.62], [4.358, 4.358, 4.62], [6.537, 8.716, 6.152], [6.537, 4.358, 6.152], [2.179, 0.0, 6.152], [2.179, 4.358, 6.152], [6.582, 6.536, 7.753], [6.516, 2.182, 7.629], [2.182, 6.544, 7.77], [2.136, 2.172, 7.632], [4.326, 2.162, 9.084], [8.675, 2.254, 9.128], [4.402, 6.491, 9.322], [0.016, 6.523, 9.422], [-0.016, 0.169, 10.747], [4.356, 0.122, 10.776], [4.046, 4.159, 10.826], [0.153, 4.236, 10.937], [6.43, 3.931, 12.222], [2.124, 0.669, 12.348], [6.56, 0.511, 12.404], [2.768, 6.405, 12.557], [2.06, 3.681, 12.582], [5.641, 6.514, 12.708], [6.46, 2.328, 14.45], [2.113, 2.104, 14.562], [2.111, 7.994, 14.63], [6.488, 7.828, 14.662], [0.055, 3.511, 14.72], [2.097, 5.056, 14.708], [4.165, 3.52, 14.755], [0.047, 6.606, 14.77], [8.622, 0.685, 14.793], [4.327, 0.694, 14.81], [6.507, 5.066, 14.868], [4.194, 6.584, 14.915], [8.568, 5.045, 16.748], [4.349, 5.031, 16.804], [6.472, 0.696, 16.82], [8.631, 2.143, 16.821], [4.303, 2.143, 16.834], [2.107, 0.699, 16.835], [8.642, 7.964, 16.866], [2.102, 3.587, 16.833], [2.101, 6.506, 16.854], [4.298, 7.977, 16.89], [6.466, 3.513, 16.958], [6.462, 6.578, 17.001], [2.102, 2.152, 18.943], [4.27, 0.704, 18.977], [6.47, 2.118, 18.996], [8.658, 0.697, 18.969], [2.102, 5.047, 18.945], [4.286, 3.591, 18.96], [6.467, 5.044, 18.987], [8.642, 3.601, 18.944], [2.104, 7.951, 18.96], [4.286, 6.495, 18.961], [6.467, 7.985, 19.017], [8.641, 6.493, 18.954], [8.645, 2.147, 21.083], [2.103, 0.689, 21.074], [4.28, 2.141, 21.073], [6.464, 0.691, 21.123], [8.646, 5.047, 21.075], [2.105, 3.595, 21.074], [4.278, 5.052, 21.064], [6.462, 3.594, 21.093], [8.644, 7.954, 21.086], [2.103, 6.505, 21.075], [4.281, 7.954, 21.077], [6.464, 6.503, 21.095], [6.464, 2.142, 23.205], [8.639, 0.686, 23.2], [2.099, 2.138, 23.191], [4.282, 0.674, 23.17], [6.464, 5.054, 23.197], [8.641, 3.598, 23.199], [2.099, 5.054, 23.19], [4.281, 3.598, 23.142], [6.471, 7.951, 23.228], [8.641, 6.504, 23.198], [2.093, 7.954, 23.214], [4.281, 6.515, 23.167]]}, "structure_relaxed_in_r2scan": {"lattice_angstrom": [[8.716, 0.0, 0.0], [0.0, 8.716, 0.0], [4.285, -0.759, 40.7]], "species": ["Ru", "Ru", "Al", "Al", "Ru", "Ru", "Ru", "Al", "Al", "Al", "Al", "Ru", "Al", "Al", "Al", "Al", "Al", "Al", "Ru", "Ru", "Ru", "Ru", "Ru", "Ru", "Al", "Sb", "Sb", "Al", "Al", "Al", "Al", "Sb", "Sb", "Sb", "Sb", "Ga", "Ga", "Ga", "Ga", "Sb", "Sb", "Sb", "Sb", "Al", "Al", "Al", "Al", "Sb", "Sb", "Sb", "Sb", "Ga", "Ga", "Ga", "Ga", "Sb", "Sb", "Sb", "Sb", "Al", "Al", "Al", "Al", "Sb", "Sb", "Sb", "Sb", "Ga", "Ga", "Ga", "Ga", "Sb", "Sb", "Sb", "Sb", "Al", "Al", "Al", "Al", "Sb", "Sb", "Sb", "Sb", "Ga", "Ga", "Ga", "Ga", "Sb", "Sb", "Sb", "Sb", "Al", "Ga", "Ru", "Ru", "Ru", "Ru", "Al", "Ru", "Al", "Al", "Al", "Al", "Al", "Al", "Ru", "Ru", "Al", "Ru", "Ru", "Al", "Ru", "Al", "Al", "Ru", "Al", "Al", "Ru", "Al", "Ru", "Al", "Ru", "Al", "Ru", "Al", "Ru", "Al", "Ru", "Al", "Ru", "Al", "Ru", "Al", "Ru", "Al", "Ru", "Al", "Ru", "Al", "Ru", "Al", "Ru", "Al", "Ru", "Al", "Ru", "Al", "Ru", "Al", "Ru", "Al", "Ru", "Al"], "cartesian_positions_angstrom": [[8.712, 2.908, -15.493], [8.715, 5.81, -15.493], [6.509, 4.36, -15.394], [2.204, 4.362, -15.384], [4.358, 5.835, -15.4], [4.357, 2.886, -15.4], [8.714, 8.717, -15.388], [2.176, 7.29, -15.328], [2.176, 1.428, -15.329], [6.537, 7.292, -15.338], [6.536, 1.428, -15.34], [4.358, 8.716, -15.337], [8.712, 7.133, -13.422], [8.713, 1.586, -13.422], [8.712, 4.36, -13.49], [4.356, 4.36, -13.325], [4.357, 1.436, -13.256], [4.356, 7.282, -13.254], [2.226, 2.9, -13.267], [2.224, 5.818, -13.266], [6.484, 2.898, -13.271], [6.486, 5.819, -13.27], [6.701, 8.719, -12.904], [2.007, 8.717, -12.904], [8.713, 0.001, -11.285], [1.565, 4.359, -11.179], [7.142, 4.359, -11.183], [6.383, 1.626, -11.057], [6.384, 7.093, -11.059], [2.33, 1.623, -11.058], [2.33, 7.094, -11.057], [8.716, 1.997, -9.234], [-0.001, 6.722, -9.236], [4.356, 2.07, -9.283], [4.357, 6.648, -9.284], [0.0, 0.001, -7.556], [-0.001, 4.36, -7.725], [4.358, 0.001, -7.66], [4.358, 4.36, -7.798], [6.537, 8.716, -6.152], [6.537, 4.358, -6.152], [2.179, 0.0, -6.152], [2.179, 4.358, -6.152], [6.537, 6.537, -4.608], [6.537, 2.179, -4.608], [2.179, 6.537, -4.608], [2.179, 2.179, -4.608], [8.716, 6.537, -3.064], [0.0, 2.179, -3.064], [4.358, 6.537, -3.064], [4.358, 2.179, -3.064], [0.0, 0.0, -1.532], [0.0, 4.358, -1.532], [4.358, 0.0, -1.532], [4.358, 4.358, -1.532], [6.537, 8.716, 0.0], [6.537, 4.358, 0.0], [2.179, 0.0, 0.0], [2.179, 4.358, 0.0], [6.537, 6.537, 1.544], [6.537, 2.179, 1.544], [2.179, 6.537, 1.544], [2.179, 2.179, 1.544], [8.716, 6.537, 3.088], [0.0, 2.179, 3.088], [4.358, 6.537, 3.088], [4.358, 2.179, 3.088], [0.0, 0.0, 4.62], [0.0, 4.358, 4.62], [4.358, 0.0, 4.62], [4.358, 4.358, 4.62], [6.537, 8.716, 6.152], [6.537, 4.358, 6.152], [2.179, 0.0, 6.152], [2.179, 4.358, 6.152], [6.574, 6.534, 7.752], [6.532, 2.181, 7.627], [2.172, 6.545, 7.757], [2.129, 2.169, 7.64], [4.338, 2.155, 9.086], [8.671, 2.24, 9.158], [4.383, 6.475, 9.297], [0.012, 6.52, 9.422], [-0.027, 0.15, 10.778], [4.341, 0.092, 10.752], [4.0, 4.151, 10.799], [0.191, 4.237, 10.932], [6.414, 3.946, 12.255], [2.128, 0.673, 12.359], [6.525, 0.517, 12.437], [2.801, 6.4, 12.585], [2.049, 3.679, 12.616], [5.641, 6.519, 12.744], [6.461, 2.321, 14.499], [2.123, 2.108, 14.586], [2.116, 8.015, 14.65], [6.5, 7.815, 14.715], [0.067, 3.518, 14.745], [2.1, 5.066, 14.728], [4.164, 3.538, 14.779], [0.066, 6.616, 14.777], [8.621, 0.695, 14.808], [4.342, 0.688, 14.825], [6.511, 5.08, 14.892], [4.187, 6.595, 14.954], [8.548, 5.06, 16.759], [4.359, 5.032, 16.837], [6.478, 0.704, 16.83], [8.631, 2.156, 16.844], [4.3, 2.153, 16.848], [2.101, 0.709, 16.829], [8.647, 7.965, 16.888], [2.096, 3.593, 16.823], [2.099, 6.515, 16.853], [4.295, 7.985, 16.92], [6.467, 3.516, 16.977], [6.455, 6.591, 17.031], [2.101, 2.161, 18.949], [4.264, 0.715, 18.987], [6.468, 2.115, 19.01], [8.668, 0.701, 18.978], [2.106, 5.051, 18.955], [4.286, 3.592, 18.972], [6.465, 5.048, 19.006], [8.642, 3.613, 18.949], [2.112, 7.958, 18.97], [4.285, 6.502, 18.977], [6.467, 8.003, 19.041], [8.645, 6.5, 18.968], [8.644, 2.158, 21.088], [2.102, 0.695, 21.078], [4.282, 2.145, 21.074], [6.464, 0.698, 21.151], [8.647, 5.051, 21.085], [2.106, 3.6, 21.081], [4.274, 5.056, 21.065], [6.459, 3.601, 21.108], [8.64, 7.959, 21.095], [2.104, 6.51, 21.081], [4.282, 7.961, 21.081], [6.462, 6.506, 21.111], [6.458, 2.148, 23.22], [8.638, 0.7, 23.204], [2.108, 2.138, 23.198], [4.284, 0.672, 23.167], [6.456, 5.06, 23.209], [8.642, 3.603, 23.21], [2.108, 5.062, 23.201], [4.28, 3.603, 23.134], [6.475, 7.955, 23.247], [8.64, 6.501, 23.204], [2.091, 7.96, 23.225], [4.282, 6.528, 23.162]]}}, {"contact_face": "(100)", "contact_strains_percent": [-2.6, -2.6], "area_angstrom2": 76.0, "formula": "Al61Ga16Ru36Sb32", "electron_barrier_eV": 0.52, "hole_barrier_eV": 0.33, "interface_energy_J_per_m2": 0.83, "k_mesh": [4, 4, 1], "largest_force_eV_per_angstrom": 0.051, "relaxation_settled": true, "thickest_mixed_layer_angstrom": 0.0, "contact_atoms": 81, "contact_atoms_over_3.6_angstrom_from_the_semiconductors": 64, "structure_from_the_learned_potential": {"lattice_angstrom": [[8.716, 0.0, 0.0], [0.0, 8.716, 0.0], [4.33, -0.734, 39.106]], "species": ["Al", "Al", "Al", "Al", "Al", "Al", "Al", "Al", "Al", "Ru", "Ru", "Ru", "Ru", "Ru", "Ru", "Ru", "Ru", "Ru", "Al", "Al", "Al", "Al", "Al", "Al", "Al", "Al", "Al", "Ga", "Ga", "Sb", "Sb", "Sb", "Sb", "Al", "Al", "Al", "Al", "Sb", "Sb", "Sb", "Sb", "Ga", "Ga", "Ga", "Ga", "Sb", "Sb", "Sb", "Sb", "Al", "Al", "Al", "Al", "Sb", "Sb", "Sb", "Sb", "Ga", "Ga", "Ga", "Ga", "Sb", "Sb", "Sb", "Sb", "Al", "Al", "Al", "Al", "Sb", "Sb", "Sb", "Sb", "Ga", "Ga", "Ga", "Ga", "Sb", "Sb", "Sb", "Sb", "Al", "Al", "Al", "Al", "Sb", "Sb", "Sb", "Sb", "Ga", "Ga", "Al", "Al", "Al", "Al", "Al", "Al", "Al", "Al", "Al", "Ru", "Ru", "Ru", "Ru", "Ru", "Ru", "Ru", "Ru", "Ru", "Al", "Al", "Al", "Al", "Al", "Al", "Al", "Al", "Al", "Ru", "Ru", "Ru", "Ru", "Ru", "Ru", "Ru", "Ru", "Ru", "Al", "Al", "Al", "Al", "Al", "Al", "Al", "Al", "Al", "Ru", "Ru", "Ru", "Ru", "Ru", "Ru", "Ru", "Ru", "Ru"], "cartesian_positions_angstrom": [[8.035, 6.544, -18.064], [8.031, 3.611, -18.023], [8.031, 0.758, -18.022], [5.073, 6.544, -18.024], [5.083, 3.612, -17.997], [2.211, 6.544, -17.988], [5.083, 0.756, -17.995], [2.202, 3.613, -17.961], [2.202, 0.755, -17.96], [6.569, 5.088, -16.575], [6.568, 7.995, -16.572], [0.729, 5.074, -16.479], [0.73, 8.009, -16.479], [6.575, 2.184, -16.455], [3.658, 5.073, -16.393], [3.658, 8.011, -16.386], [0.723, 2.183, -16.34], [3.639, 2.184, -16.339], [7.99, 6.541, -15.19], [5.179, 6.54, -15.174], [2.14, 6.54, -15.134], [5.185, 3.639, -15.066], [5.186, 0.732, -15.064], [7.965, 3.69, -14.998], [7.965, 0.679, -14.996], [2.147, 3.666, -14.951], [2.146, 0.705, -14.949], [4.223, 7.851, -13.116], [4.233, 5.235, -13.111], [6.715, 0.11, -12.437], [6.721, 4.26, -12.435], [1.934, 4.309, -12.234], [1.926, 0.058, -12.234], [6.601, 6.543, -10.921], [6.582, 2.185, -10.75], [2.033, 6.542, -10.744], [2.254, 2.183, -10.668], [4.361, 6.539, -9.347], [0.03, 2.18, -9.192], [4.431, 2.179, -9.18], [8.634, 6.537, -9.164], [-0.01, 0.014, -7.667], [-0.011, 4.344, -7.667], [4.368, -0.042, -7.711], [4.368, 4.401, -7.712], [6.537, 8.716, -6.152], [6.537, 4.358, -6.152], [2.179, 0.0, -6.152], [2.179, 4.358, -6.152], [6.537, 6.537, -4.608], [6.537, 2.179, -4.608], [2.179, 6.537, -4.608], [2.179, 2.179, -4.608], [8.716, 6.537, -3.064], [0.0, 2.179, -3.064], [4.358, 6.537, -3.064], [4.358, 2.179, -3.064], [0.0, 0.0, -1.532], [0.0, 4.358, -1.532], [4.358, 0.0, -1.532], [4.358, 4.358, -1.532], [6.537, 8.716, 0.0], [6.537, 4.358, 0.0], [2.179, 0.0, 0.0], [2.179, 4.358, 0.0], [6.537, 6.537, 1.544], [6.537, 2.179, 1.544], [2.179, 6.537, 1.544], [2.179, 2.179, 1.544], [8.716, 6.537, 3.088], [0.0, 2.179, 3.088], [4.358, 6.537, 3.088], [4.358, 2.179, 3.088], [0.0, 0.0, 4.62], [0.0, 4.358, 4.62], [4.358, 0.0, 4.62], [4.358, 4.358, 4.62], [6.537, 8.716, 6.152], [6.537, 4.358, 6.152], [2.179, 0.0, 6.152], [2.179, 4.358, 6.152], [6.537, 6.478, 7.747], [6.534, 2.24, 7.748], [2.179, 6.527, 7.679], [2.175, 2.187, 7.682], [0.048, 6.287, 9.266], [4.309, 6.292, 9.267], [0.044, 2.399, 9.274], [4.306, 2.398, 9.272], [7.838, 8.696, 9.85], [5.228, 8.702, 9.856], [3.676, 5.821, 11.976], [0.675, 5.82, 11.975], [3.676, 2.894, 11.979], [0.675, 2.893, 11.979], [0.699, 8.719, 12.096], [3.649, 8.719, 12.096], [6.533, 8.718, 12.12], [6.532, 5.799, 12.167], [6.534, 2.915, 12.171], [2.175, 4.357, 13.349], [2.175, 1.467, 13.416], [2.174, 7.246, 13.411], [5.065, 4.357, 13.484], [8.001, 4.358, 13.484], [7.983, 7.262, 13.522], [5.083, 7.263, 13.523], [5.083, 1.452, 13.527], [7.983, 1.452, 13.529], [3.601, 5.799, 15.006], [0.748, 5.799, 15.005], [3.601, 2.918, 15.008], [0.748, 2.918, 15.007], [3.598, 8.714, 15.017], [0.751, 8.714, 15.017], [6.533, 5.798, 15.046], [6.532, 2.919, 15.049], [6.533, 8.714, 15.057], [2.173, 4.359, 16.53], [2.173, 1.456, 16.531], [2.173, 7.257, 16.532], [7.994, 4.359, 16.542], [7.995, 1.455, 16.539], [7.994, 7.258, 16.541], [5.069, 4.359, 16.54], [5.069, 1.455, 16.539], [5.069, 7.258, 16.539], [3.627, 5.81, 18.071], [3.626, 2.903, 18.066], [3.626, 8.717, 18.062], [0.714, 5.81, 18.074], [0.715, 2.903, 18.066], [0.716, 8.717, 18.062], [6.536, 5.81, 18.062], [6.535, 2.904, 18.053], [6.535, 8.717, 18.049], [2.167, 4.35, 19.573], [2.169, 1.451, 19.583], [2.167, 7.271, 19.573], [7.973, 4.348, 19.606], [7.974, 1.451, 19.602], [7.974, 7.272, 19.604], [5.092, 4.349, 19.585], [5.091, 1.451, 19.592], [5.092, 7.272, 19.583]]}, "structure_relaxed_in_r2scan": {"lattice_angstrom": [[8.716, 0.0, 0.0], [0.0, 8.716, 0.0], [4.337, -0.727, 39.221]], "species": ["Al", "Al", "Al", "Al", "Al", "Al", "Al", "Al", "Al", "Ru", "Ru", "Ru", "Ru", "Ru", "Ru", "Ru", "Ru", "Ru", "Al", "Al", "Al", "Al", "Al", "Al", "Al", "Al", "Al", "Ga", "Ga", "Sb", "Sb", "Sb", "Sb", "Al", "Al", "Al", "Al", "Sb", "Sb", "Sb", "Sb", "Ga", "Ga", "Ga", "Ga", "Sb", "Sb", "Sb", "Sb", "Al", "Al", "Al", "Al", "Sb", "Sb", "Sb", "Sb", "Ga", "Ga", "Ga", "Ga", "Sb", "Sb", "Sb", "Sb", "Al", "Al", "Al", "Al", "Sb", "Sb", "Sb", "Sb", "Ga", "Ga", "Ga", "Ga", "Sb", "Sb", "Sb", "Sb", "Al", "Al", "Al", "Al", "Sb", "Sb", "Sb", "Sb", "Ga", "Ga", "Al", "Al", "Al", "Al", "Al", "Al", "Al", "Al", "Al", "Ru", "Ru", "Ru", "Ru", "Ru", "Ru", "Ru", "Ru", "Ru", "Al", "Al", "Al", "Al", "Al", "Al", "Al", "Al", "Al", "Ru", "Ru", "Ru", "Ru", "Ru", "Ru", "Ru", "Ru", "Ru", "Al", "Al", "Al", "Al", "Al", "Al", "Al", "Al", "Al", "Ru", "Ru", "Ru", "Ru", "Ru", "Ru", "Ru", "Ru", "Ru"], "cartesian_positions_angstrom": [[8.045, 6.542, -18.084], [8.038, 3.6, -18.038], [8.037, 0.764, -18.039], [5.055, 6.543, -18.04], [5.066, 3.604, -18.008], [2.21, 6.544, -17.99], [5.068, 0.76, -18.008], [2.196, 3.608, -17.966], [2.196, 0.754, -17.967], [6.567, 5.082, -16.618], [6.568, 8.0, -16.61], [0.728, 5.063, -16.495], [0.728, 8.019, -16.496], [6.572, 2.182, -16.492], [3.657, 5.068, -16.403], [3.659, 8.017, -16.406], [0.722, 2.183, -16.35], [3.62, 2.183, -16.372], [7.99, 6.542, -15.223], [5.203, 6.542, -15.21], [2.133, 6.543, -15.172], [5.18, 3.612, -15.098], [5.18, 0.753, -15.094], [7.952, 3.68, -15.021], [7.951, 0.684, -15.016], [2.145, 3.66, -14.948], [2.145, 0.706, -14.951], [4.223, 7.87, -13.162], [4.223, 5.215, -13.154], [6.746, 0.103, -12.439], [6.748, 4.263, -12.443], [1.921, 4.3, -12.224], [1.919, 0.056, -12.227], [6.605, 6.541, -10.913], [6.563, 2.183, -10.752], [2.055, 6.537, -10.741], [2.264, 2.178, -10.65], [4.365, 6.538, -9.336], [0.024, 2.179, -9.192], [4.431, 2.18, -9.16], [8.648, 6.536, -9.166], [-0.01, 0.012, -7.665], [-0.009, 4.346, -7.664], [4.37, -0.042, -7.701], [4.369, 4.401, -7.701], [6.537, 8.716, -6.152], [6.537, 4.358, -6.152], [2.179, 0.0, -6.152], [2.179, 4.358, -6.152], [6.537, 6.537, -4.608], [6.537, 2.179, -4.608], [2.179, 6.537, -4.608], [2.179, 2.179, -4.608], [8.716, 6.537, -3.064], [0.0, 2.179, -3.064], [4.358, 6.537, -3.064], [4.358, 2.179, -3.064], [0.0, 0.0, -1.532], [0.0, 4.358, -1.532], [4.358, 0.0, -1.532], [4.358, 4.358, -1.532], [6.537, 8.716, 0.0], [6.537, 4.358, 0.0], [2.179, 0.0, 0.0], [2.179, 4.358, 0.0], [6.537, 6.537, 1.544], [6.537, 2.179, 1.544], [2.179, 6.537, 1.544], [2.179, 2.179, 1.544], [8.716, 6.537, 3.088], [0.0, 2.179, 3.088], [4.358, 6.537, 3.088], [4.358, 2.179, 3.088], [0.0, 0.0, 4.62], [0.0, 4.358, 4.62], [4.358, 0.0, 4.62], [4.358, 4.358, 4.62], [6.537, 8.716, 6.152], [6.537, 4.358, 6.152], [2.179, 0.0, 6.152], [2.179, 4.358, 6.152], [6.533, 6.473, 7.744], [6.533, 2.244, 7.743], [2.174, 6.537, 7.665], [2.175, 2.178, 7.668], [0.05, 6.244, 9.252], [4.298, 6.254, 9.254], [0.048, 2.428, 9.263], [4.301, 2.431, 9.261], [7.85, 8.688, 9.836], [5.212, 8.696, 9.843], [3.665, 5.826, 11.967], [0.684, 5.825, 11.97], [3.668, 2.888, 11.968], [0.682, 2.89, 11.97], [0.711, 8.721, 12.115], [3.643, 8.722, 12.117], [6.53, 8.722, 12.165], [6.533, 5.799, 12.188], [6.533, 2.913, 12.196], [2.175, 4.356, 13.344], [2.174, 1.48, 13.412], [2.176, 7.239, 13.412], [5.049, 4.358, 13.476], [8.015, 4.357, 13.477], [7.989, 7.264, 13.532], [5.077, 7.26, 13.536], [5.078, 1.458, 13.554], [7.99, 1.457, 13.554], [3.592, 5.796, 14.997], [0.754, 5.797, 14.995], [3.593, 2.926, 15.004], [0.757, 2.926, 15.004], [3.59, 8.713, 15.01], [0.761, 8.713, 15.011], [6.534, 5.794, 15.039], [6.532, 2.932, 15.048], [6.531, 8.71, 15.065], [2.172, 4.363, 16.566], [2.175, 1.457, 16.562], [2.173, 7.257, 16.562], [8.0, 4.364, 16.568], [8.002, 1.46, 16.562], [8.003, 7.256, 16.565], [5.066, 4.364, 16.564], [5.062, 1.46, 16.563], [5.063, 7.254, 16.562], [3.626, 5.814, 18.128], [3.628, 2.91, 18.112], [3.63, 8.714, 18.108], [0.716, 5.814, 18.13], [0.716, 2.908, 18.112], [0.715, 8.716, 18.108], [6.536, 5.817, 18.101], [6.536, 2.906, 18.086], [6.535, 8.717, 18.079], [2.166, 4.347, 19.645], [2.168, 1.455, 19.647], [2.166, 7.28, 19.646], [7.967, 4.349, 19.677], [7.968, 1.455, 19.66], [7.969, 7.28, 19.676], [5.104, 4.35, 19.65], [5.099, 1.456, 19.647], [5.102, 7.279, 19.65]]}}, {"contact_face": "(110)", "contact_strains_percent": [3.3, -2.6], "area_angstrom2": 76.0, "formula": "Al59Ga17Ru42Sb31", "electron_barrier_eV": 0.55, "hole_barrier_eV": 0.3, "interface_energy_J_per_m2": 0.91, "rough_electron_barriers_at_the_semiconductors_upper_and_lower_faces_from_the_field_in_its_middle_eV": [0.34, 0.76], "depth_of_the_deepest_atom_whose_bonding_differs_from_the_bulks_angstrom": 4.7, "k_mesh": [4, 2, 1], "largest_force_eV_per_angstrom": 0.072, "relaxation_settled": true, "thickest_mixed_layer_angstrom": 0.0, "contact_atoms": 84, "contact_atoms_over_3.6_angstrom_from_the_semiconductors": 60, "structure_from_the_learned_potential": {"lattice_angstrom": [[4.358, 4.358, 0.0], [-8.716, 8.716, 0.0], [-1.951, -0.247, 38.448]], "species": ["Al", "Al", "Al", "Al", "Ru", "Ru", "Ru", "Al", "Al", "Ru", "Ru", "Ru", "Al", "Al", "Al", "Al", "Al", "Al", "Ru", "Ru", "Ru", "Ru", "Ru", "Ru", "Al", "Al", "Al", "Al", "Sb", "Sb", "Sb", "Sb", "Ga", "Ga", "Ga", "Ga", "Sb", "Sb", "Sb", "Sb", "Al", "Al", "Al", "Al", "Sb", "Sb", "Sb", "Sb", "Ga", "Ga", "Ga", "Ga", "Sb", "Sb", "Sb", "Sb", "Al", "Al", "Al", "Al", "Sb", "Sb", "Sb", "Sb", "Ga", "Ga", "Ga", "Ga", "Sb", "Sb", "Sb", "Sb", "Al", "Al", "Al", "Al", "Sb", "Sb", "Sb", "Sb", "Ga", "Sb", "Sb", "Ga", "Ga", "Sb", "Ga", "Al", "Ga", "Ru", "Ru", "Ru", "Ru", "Ru", "Ru", "Al", "Al", "Al", "Al", "Al", "Al", "Ru", "Ru", "Al", "Ru", "Al", "Ru", "Al", "Ru", "Al", "Ru", "Al", "Al", "Ru", "Al", "Ru", "Al", "Ru", "Al", "Ru", "Al", "Ru", "Al", "Ru", "Al", "Ru", "Al", "Ru", "Al", "Ru", "Al", "Ru", "Al", "Ru", "Al", "Ru", "Al", "Ru", "Al", "Ru", "Al", "Ru", "Al", "Ru", "Al", "Ru", "Al", "Ru", "Al"], "cartesian_positions_angstrom": [[-1.807, 6.179, -14.155], [-2.563, 11.265, -14.154], [-4.732, 9.1, -14.154], [0.361, 8.344, -14.154], [-1.449, 3.627, -14.17], [-7.28, 9.457, -14.172], [-4.364, 6.542, -14.168], [3.257, 5.449, -14.149], [1.087, 3.278, -14.148], [-2.185, 8.722, -14.154], [0.735, 5.807, -14.131], [-5.106, 11.636, -14.133], [-3.266, 7.666, -12.205], [-1.106, 9.779, -12.205], [-0.376, 4.687, -12.155], [-8.354, 8.396, -12.158], [-2.516, 2.582, -12.152], [-6.214, 10.503, -12.156], [-5.838, 7.987, -11.986], [-2.89, 5.101, -11.988], [-0.006, 2.183, -11.881], [-0.67, 7.182, -11.793], [-3.7, 10.258, -11.796], [2.171, 4.363, -11.801], [-4.438, 8.636, -10.013], [-4.292, 4.454, -10.017], [0.485, 6.151, -9.773], [-4.862, 11.3, -9.785], [-6.321, 6.529, -9.776], [-2.412, 6.56, -9.774], [-1.104, 1.193, -9.662], [1.088, 3.17, -9.664], [0.044, 7.994, -7.62], [-4.403, 9.457, -7.616], [-0.008, -0.636, -7.541], [0.003, 4.993, -7.54], [-2.179, 8.716, -6.152], [-6.537, 8.716, -6.152], [2.179, 4.358, -6.152], [-2.179, 4.358, -6.152], [-2.179, 6.537, -4.608], [-2.179, 10.896, -4.608], [2.179, 2.179, -4.608], [2.179, 6.537, -4.608], [0.0, 6.537, -3.064], [-4.358, 6.537, -3.064], [-4.358, 10.896, -3.064], [0.0, 2.179, -3.064], [0.0, 8.716, -1.532], [-4.358, 8.716, -1.532], [0.0, 0.0, -1.532], [0.0, 4.358, -1.532], [-2.179, 8.716, 0.0], [-6.537, 8.716, 0.0], [2.179, 4.358, 0.0], [-2.179, 4.358, 0.0], [-2.179, 6.537, 1.544], [-2.179, 10.896, 1.544], [2.179, 2.179, 1.544], [2.179, 6.537, 1.544], [0.0, 6.537, 3.088], [-4.358, 6.537, 3.088], [-4.358, 10.896, 3.088], [0.0, 2.179, 3.088], [0.0, 8.716, 4.62], [-4.358, 8.716, 4.62], [0.0, 0.0, 4.62], [0.0, 4.358, 4.62], [-2.179, 8.716, 6.152], [-6.537, 8.716, 6.152], [2.179, 4.358, 6.152], [-2.179, 4.358, 6.152], [-2.043, 6.546, 7.691], [-2.207, 10.896, 7.657], [2.07, 2.207, 7.708], [2.196, 6.503, 7.766], [-4.306, 6.233, 9.032], [-4.405, 11.191, 9.124], [-0.009, 1.697, 9.274], [0.014, 6.582, 9.488], [-4.406, 8.692, 9.904], [1.866, 4.629, 11.488], [-2.068, 8.458, 11.475], [-1.301, 5.291, 11.587], [-0.592, 2.762, 11.596], [-6.572, 8.816, 11.595], [-3.895, 6.041, 11.632], [-3.293, 3.41, 11.725], [-4.734, 11.328, 11.776], [2.36, 6.317, 13.508], [-0.502, 9.13, 13.485], [0.217, 4.134, 13.534], [-2.668, 6.99, 13.569], [-7.734, 7.779, 13.672], [-5.587, 9.971, 13.699], [-5.197, 7.371, 13.867], [0.563, 1.601, 13.903], [-3.073, 9.591, 13.891], [-0.154, 6.627, 13.924], [2.775, 3.776, 13.974], [-2.309, 4.487, 14.005], [-6.302, 6.291, 15.865], [-4.132, 8.472, 15.875], [1.311, 5.212, 15.872], [0.935, 7.743, 15.895], [-1.601, 8.115, 15.861], [-0.5, 0.507, 15.903], [-0.871, 3.034, 15.878], [1.665, 2.675, 15.905], [-3.779, 5.933, 15.875], [-1.227, 5.576, 15.916], [-6.67, 8.846, 15.9], [-4.488, 11.029, 15.923], [-2.684, 7.025, 17.99], [-3.044, 9.566, 17.986], [0.222, 4.122, 17.996], [-0.14, 6.666, 18.013], [-5.584, 9.93, 17.996], [2.765, 3.759, 18.004], [-4.864, 4.846, 17.988], [-5.223, 7.388, 17.987], [-1.957, 1.942, 17.992], [-2.326, 4.48, 18.006], [-7.761, 7.752, 17.996], [0.588, 1.58, 18.01], [-1.232, 5.572, 20.097], [-1.596, 8.114, 20.09], [1.677, 2.668, 20.097], [1.31, 5.208, 20.09], [-4.134, 8.477, 20.091], [-4.499, 11.019, 20.094], [-3.409, 3.394, 20.1], [-3.773, 5.937, 20.089], [-0.504, 0.488, 20.097], [-0.866, 3.031, 20.089], [-6.314, 6.298, 20.088], [-6.676, 8.842, 20.096], [0.222, 4.118, 22.192], [-0.147, 6.655, 22.193], [-5.589, 9.929, 22.199], [2.758, 3.75, 22.192], [-2.683, 7.024, 22.198], [-3.043, 9.57, 22.18], [-1.957, 1.94, 22.183], [-2.314, 4.488, 22.195], [-7.772, 7.753, 22.19], [0.589, 1.582, 22.191], [-4.858, 4.841, 22.188], [-5.229, 7.383, 22.18]]}, "structure_relaxed_in_r2scan": {"lattice_angstrom": [[4.358, 4.358, 0.0], [-8.716, 8.716, 0.0], [-1.95, -0.246, 38.46]], "species": ["Al", "Al", "Al", "Al", "Ru", "Ru", "Ru", "Al", "Al", "Ru", "Ru", "Ru", "Al", "Al", "Al", "Al", "Al", "Al", "Ru", "Ru", "Ru", "Ru", "Ru", "Ru", "Al", "Al", "Al", "Al", "Sb", "Sb", "Sb", "Sb", "Ga", "Ga", "Ga", "Ga", "Sb", "Sb", "Sb", "Sb", "Al", "Al", "Al", "Al", "Sb", "Sb", "Sb", "Sb", "Ga", "Ga", "Ga", "Ga", "Sb", "Sb", "Sb", "Sb", "Al", "Al", "Al", "Al", "Sb", "Sb", "Sb", "Sb", "Ga", "Ga", "Ga", "Ga", "Sb", "Sb", "Sb", "Sb", "Al", "Al", "Al", "Al", "Sb", "Sb", "Sb", "Sb", "Ga", "Sb", "Sb", "Ga", "Ga", "Sb", "Ga", "Al", "Ga", "Ru", "Ru", "Ru", "Ru", "Ru", "Ru", "Al", "Al", "Al", "Al", "Al", "Al", "Ru", "Ru", "Al", "Ru", "Al", "Ru", "Al", "Ru", "Al", "Ru", "Al", "Al", "Ru", "Al", "Ru", "Al", "Ru", "Al", "Ru", "Al", "Ru", "Al", "Ru", "Al", "Ru", "Al", "Ru", "Al", "Ru", "Al", "Ru", "Al", "Ru", "Al", "Ru", "Al", "Ru", "Al", "Ru", "Al", "Ru", "Al", "Ru", "Al", "Ru", "Al", "Ru", "Al"], "cartesian_positions_angstrom": [[-1.804, 6.176, -14.153], [-2.57, 11.269, -14.155], [-4.737, 9.106, -14.144], [0.364, 8.341, -14.143], [-1.452, 3.632, -14.203], [-7.282, 9.456, -14.209], [-4.365, 6.544, -14.201], [3.265, 5.465, -14.152], [1.074, 3.266, -14.152], [-2.186, 8.721, -14.188], [0.744, 5.797, -14.148], [-5.121, 11.652, -14.154], [-3.265, 7.668, -12.241], [-1.108, 9.778, -12.243], [-0.372, 4.673, -12.201], [-8.361, 8.415, -12.205], [-2.514, 2.588, -12.195], [-6.22, 10.5, -12.2], [-5.843, 7.976, -11.984], [-2.888, 5.112, -11.979], [-0.009, 2.185, -11.858], [-0.66, 7.166, -11.801], [-3.716, 10.28, -11.804], [2.17, 4.364, -11.787], [-4.432, 8.648, -10.039], [-4.301, 4.44, -10.039], [0.473, 6.101, -9.811], [-4.846, 11.342, -9.816], [-6.346, 6.533, -9.778], [-2.388, 6.558, -9.773], [-1.129, 1.227, -9.636], [1.119, 3.131, -9.636], [0.028, 8.156, -7.629], [-4.39, 9.304, -7.629], [0.01, -0.609, -7.583], [-0.008, 4.956, -7.588], [-2.179, 8.716, -6.152], [-6.537, 8.716, -6.152], [2.179, 4.358, -6.152], [-2.179, 4.358, -6.152], [-2.179, 6.537, -4.608], [-2.179, 10.896, -4.608], [2.179, 2.179, -4.608], [2.179, 6.537, -4.608], [0.0, 6.537, -3.064], [-4.358, 6.537, -3.064], [-4.358, 10.896, -3.064], [0.0, 2.179, -3.064], [0.0, 8.716, -1.532], [-4.358, 8.716, -1.532], [0.0, 0.0, -1.532], [0.0, 4.358, -1.532], [-2.179, 8.716, 0.0], [-6.537, 8.716, 0.0], [2.179, 4.358, 0.0], [-2.179, 4.358, 0.0], [-2.179, 6.537, 1.544], [-2.179, 10.896, 1.544], [2.179, 2.179, 1.544], [2.179, 6.537, 1.544], [0.0, 6.537, 3.088], [-4.358, 6.537, 3.088], [-4.358, 10.896, 3.088], [0.0, 2.179, 3.088], [0.0, 8.716, 4.62], [-4.358, 8.716, 4.62], [0.0, 0.0, 4.62], [0.0, 4.358, 4.62], [-2.179, 8.716, 6.152], [-6.537, 8.716, 6.152], [2.179, 4.358, 6.152], [-2.179, 4.358, 6.152], [-2.05, 6.538, 7.693], [-2.211, 10.895, 7.661], [2.066, 2.21, 7.704], [2.207, 6.508, 7.763], [-4.309, 6.258, 9.05], [-4.407, 11.239, 9.12], [-0.005, 1.705, 9.3], [0.024, 6.562, 9.464], [-4.426, 8.728, 9.885], [1.828, 4.611, 11.473], [-2.058, 8.49, 11.479], [-1.308, 5.31, 11.604], [-0.61, 2.768, 11.61], [-6.575, 8.78, 11.554], [-3.881, 6.028, 11.635], [-3.292, 3.409, 11.696], [-4.681, 11.24, 11.771], [2.339, 6.306, 13.492], [-0.487, 9.115, 13.485], [0.2, 4.134, 13.53], [-2.652, 6.997, 13.546], [-7.746, 7.8, 13.633], [-5.606, 9.956, 13.662], [-5.201, 7.36, 13.872], [0.55, 1.61, 13.915], [-3.075, 9.604, 13.909], [-0.151, 6.625, 13.94], [2.77, 3.765, 13.98], [-2.319, 4.475, 14.032], [-6.304, 6.294, 15.86], [-4.136, 8.468, 15.858], [1.305, 5.203, 15.869], [0.932, 7.732, 15.898], [-1.602, 8.117, 15.861], [-0.51, 0.515, 15.892], [-0.876, 3.038, 15.876], [1.656, 2.67, 15.895], [-3.779, 5.927, 15.871], [-1.228, 5.58, 15.91], [-6.68, 8.841, 15.879], [-4.493, 11.032, 15.889], [-2.683, 7.022, 17.99], [-3.051, 9.565, 17.97], [0.219, 4.122, 17.997], [-0.141, 6.667, 18.006], [-5.589, 9.931, 17.992], [2.762, 3.752, 17.989], [-4.871, 4.846, 17.991], [-5.225, 7.389, 17.974], [-1.957, 1.934, 17.996], [-2.332, 4.475, 17.993], [-7.77, 7.753, 17.994], [0.586, 1.58, 17.999], [-1.236, 5.573, 20.09], [-1.601, 8.115, 20.091], [1.675, 2.666, 20.091], [1.308, 5.206, 20.086], [-4.137, 8.477, 20.079], [-4.504, 11.013, 20.091], [-3.411, 3.393, 20.098], [-3.777, 5.939, 20.089], [-0.506, 0.484, 20.095], [-0.866, 3.029, 20.085], [-6.32, 6.301, 20.078], [-6.674, 8.844, 20.09], [0.218, 4.119, 22.18], [-0.152, 6.653, 22.194], [-5.586, 9.924, 22.2], [2.752, 3.745, 22.188], [-2.687, 7.027, 22.2], [-3.042, 9.571, 22.171], [-1.959, 1.94, 22.171], [-2.313, 4.492, 22.193], [-7.774, 7.754, 22.183], [0.594, 1.584, 22.189], [-4.858, 4.84, 22.184], [-5.233, 7.382, 22.169]]}}], "notes_on_the_results": {"notes": ["the search could add or remove atoms at the chemical potentials given, as if from a reservoir, and the interface energy includes what that gained; had the two crystals been their only source, with pure elements left over or the alloy's proportions shifted, the same cells would give 0.90 J/m², or less if those elements reacted in turn", "along (001) this ordered alloy is a stack of pure planes, and the search tried only three of each face's four endings, so which parent compound's layer meets the contact, and a surplus of up to a plane, may come from that limit or from only a slight preference"]}, "run_times": ["structure search with the learned potential PET-MAD, 4 runs (68 to 153 atoms): 532 to 1,270 s each on 16 vCPUs (AMD EPYC).", "r²SCAN relaxation in our DFT code, 4 runs (68 to 153 atoms): 136 to 162 s each on 16 vCPUs (AMD EPYC).", "r²SCAN single point in our DFT code (68 atoms): 156 s on 16 vCPUs (AMD EPYC).", "r²SCAN single point in our DFT code, 3 runs (145 to 153 atoms): 141 to 282 s each on 16 vCPUs (AMD EPYC)."]}